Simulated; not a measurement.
{"formula": "BaSc2F8", "space_group": "C2/m", "property": "orbital make-up of the electronic states", "method": {"name": "r²SCAN, with Löwdin's projections of the states", "program": "our DFT code", "known_error": "In our tests on 61 crystals, our DFT code and VASP agreed within 0.05 eV on a centre and 1 point on a share nine times in ten, but another choice of orbitals often changes a share by 10 to 60% of itself, and typically moves a centre by 0.1 eV, or by 0.3 for an early metal's d and 0.7 for a metal's p."}, "notes": ["Our DFT code projects the states on free atoms' orbitals, made orthogonal by Löwdin's method, and our own script averages over energy, so counts and shares are approximate.", "A shell's centre is the mean energy of the middle 80% of its filled states, over all its element's atoms, and its marks are the means around their 10% and 90% points. Its count includes its share of the bonds, so a formally empty shell has one too.", "What a shell has below the lowest energy that is counted, as in the 2s bands of N, O and F, is left out, so its count can be short.", "Energies are from the valence-band top, and states are counted down to −12 eV, or −17 for Ba 5p. A shell may have gaps between its marks, so its centre is a mean and needn't be a level. Weight in a distant band can pull a mark far out, and the centre too.", "The shares of the highest filled and the lowest empty state are means over any states that are degenerate with them. Those within 0.3 eV can differ, since a flatter band nearby can outweigh that state.", "The rest of the states lies in shells that aren't named, such as most elements' outer s, or in no orbital, as between the atoms. Most metals' empty p shells aren't projected on, so their neighbours' counts and shares take in part of that weight.", "The empty d shell of Ba is projected on for the shares, and not for the counts.", "The d shells of Ba and Sc are wide enough to take in part of the neighbours' states, so their weight in the filled states can be too high.", "These states are calculated without spin–orbit coupling, which would split Ba 5p.", "The remaining notes are on the crystal's structure and ground state.", "The gap of a halide in r²SCAN is typically 25 to 35% too narrow, by our tests."], "values": {"filled_shells": {"Ba 5p": {"electrons_per_atom": 5.9, "centre_eV": -8.42, "lower_mark_eV": -8.6, "upper_mark_eV": -6.6}, "Sc 3d": {"electrons_per_atom": 1.0, "centre_eV": -2.6, "lower_mark_eV": -3.4, "upper_mark_eV": -1.2}, "F 2p": {"electrons_per_atom": 5.6, "centre_eV": -1.79, "lower_mark_eV": -3.2, "upper_mark_eV": -0.6}}, "shares_within_0.3_eV_of_the_valence_band_top_percent": {"F 2p": 98, "Sc 3d": 1, "the rest": 1}, "shares_within_0.3_eV_of_the_conduction_band_bottom_percent": {"Sc 3d": 93, "F 2p": 5, "Ba 5d": 1, "the rest": 1}, "shares_of_the_highest_filled_state_percent": {"F 2p": 99, "the rest": 1}, "shares_of_the_lowest_empty_state_percent": {"Sc 3d": 97, "F 2p": 2, "the rest": 1}}, "structure": {"cell": {"a": 6.61, "b": 10.093, "c": 4.097, "beta": 98.14}, "sites": [["Ba", "2a", 0, 0, 0], ["Sc", "4h", 0, 0.3265, 0.5], ["F", "4g", 0, 0.2697, 0], ["F", "4i", 0.4043, 0, 0.2348], ["F", "8j", 0.1893, 0.1429, 0.5566]], "relaxed_in": "r²SCAN", "starting_structure": "a calculated one from the Alexandria database"}, "ground_state": {"method": "r²SCAN", "program": "our DFT code", "energy_above_hull_meV_per_atom": 16, "magnetic_order": "none"}, "notes_on_the_results": {"notes": ["The highest energy at which Ba 5p holds most of the states is −8.28 eV, and the next band begins 4.45 eV above that."]}, "run_times": {"this_property": ["Our DFT code, r²SCAN single point with density of states, 2 runs (11 atoms, 150 k-points, 1,400-point k-mesh for the density of states): 17 to 18 s each on 16 vCPUs (AMD EPYC).", "Of these, the runs added for the analysis of the shells (methods run: r²SCAN) used 4.8 vCPU-minutes.", "Of these, the runs added for the analysis of the band edges (methods run: r²SCAN) used 4.5 vCPU-minutes.", "A calculation may also rest on runs that weren't added for it."]}}